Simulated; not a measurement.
{"formula": "CoRuGa2", "space_group": "P4/mmm", "property": "magnetic moments under pressure", "method": {"name": "r²SCAN, from cells of slightly less and more volume with the shape and atoms relaxed, at 0 K", "program": "dft", "known_error": "In our tests of r²SCAN on three strongly magnetic metals, the net moment's fall with pressure was within 12% of the measured one in two of them, but three times too small in YFe₂, and in 29 crystals whose d ln m/d ln V was 1 or more, another meta-GGA found no magnetic order in half, and typically differed by a factor of two in the rest."}, "notes": ["The remaining notes are on the crystal's structure and ground state.", "r²SCAN puts the magnetic metals Cr, Fe and Co too low in energy beside many of their compounds, so one that has been made can seem unstable, most of all where that element is among its competing phases.", "r²SCAN can give a metal moments that are too large, or that the real one lacks, and can choose the wrong order."], "structure": {"cell": {"a": 4.114, "c": 3.007}, "sites": [["Co", "1a", 0, 0, 0], ["Ru", "1c", 0.5, 0.5, 0], ["Ga", "2e", 0, 0.5, 0.5]], "relaxed_in": "r²SCAN", "starting_structure": "a calculated one from the Open Quantum Materials Database"}, "values": {"log_moment_slope_with_log_volume": 3.37, "hydrostatic_bulk_modulus_GPa": 193}, "ground_state": {"method": "r²SCAN", "program": "dft", "energy_above_hull_meV_per_atom": 57, "magnetic_order": "antiferromagnetic"}, "notes_on_the_results": {"notes": ["With 2% less and more volume (steps of 0.02 in ln V), and the shape and atoms relaxed, in the same magnetic order, the pressure changes by +4.04 and −3.67 GPa, which is a bulk modulus of 193 GPa. Each 1% of volume changes a by 0.33% and c by 0.33%.", "The integral of the spin density's size, which is 0.30 μB per atom, changes by −6.90% when squeezed and by +6.57% when stretched, so d ln m/d ln V is 3.37."]}, "run_times": {"this_property": ["r²SCAN relaxation in a fixed cell, 6 runs (8 atoms, 864 k-points, spin-polarised, 1 step): 16 to 24 s each on 16 vCPUs (AMD EPYC), summing to 2.0 min."]}}